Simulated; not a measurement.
{"formula": "Ca4RhAu3", "space_group": "R-3m", "property": "orbital make-up of the electronic states", "method": {"name": "r²SCAN, with Löwdin's projections of the states", "program": "our DFT code", "known_error": "In our tests on 61 crystals, our DFT code and VASP agreed within 0.05 eV on a centre and 1 point on a share nine times in ten, but another choice of orbitals often changes a share by 10 to 60% of itself, and typically moves a centre by 0.1 eV, or by 0.3 for an early metal's d and 0.7 for a metal's p."}, "notes": ["Our DFT code projects the states on free atoms' orbitals, made orthogonal by Löwdin's method, and our own script averages over energy, so counts and shares are approximate.", "A shell's centre is the mean energy of the middle 80% of its filled states, over all its element's atoms, and its marks are the means around their 10% and 90% points. Its count includes its share of the bonds, so a formally empty shell has one too.", "Energies are from the Fermi level, and states are counted down to −12 eV. A shell may have gaps between its marks, so its centre is a mean and needn't be a level. Weight in a distant band can pull a mark far out, and the centre too.", "Densities of states are of both spins, and are converged to about 5%, except beside narrow peaks and in dips. Those at the Fermi level are averaged over about 0.1 eV, so beside a steep edge they take in its tail.", "The rest of the states lies in shells that aren't named, such as most elements' outer s, or in no orbital, as between the atoms. Most metals' empty p shells aren't projected on, so their neighbours' counts and shares take in part of that weight.", "The empty d shell of Ca is projected on for the shares, and not for the counts.", "The d shell of Ca is wide enough to take in part of the neighbours' states, so its weight at the Fermi level can be too high.", "These states are calculated without spin–orbit coupling, which would split Au 5d."], "values": {"filled_shells": {"Rh 4d": {"electrons_per_atom": 9.0, "centre_eV": -1.54, "lower_mark_eV": -2.2, "upper_mark_eV": -1.1}, "Au 5d": {"electrons_per_atom": 9.8, "centre_eV": -4.83, "lower_mark_eV": -5.3, "upper_mark_eV": -4.2}}, "states_at_the_fermi_level_per_eV_per_atom": 0.51, "mean_states_per_eV_per_atom_in_ranges_from_the_fermi_level": {"−1.5 to 0 eV": 0.58, "−0.3 to 0 eV": 0.38, "0 to 0.3 eV": 0.58, "0 to 1.5 eV": 0.54}, "shares_at_the_fermi_level_percent": {"Ca 3d": 51, "Rh 4d": 7, "Au 5d": 3, "the rest": 39}, "states_at_the_fermi_level_per_eV_per_atom_of_its_element": {"Ca 3d": 0.52, "Rh 4d": 0.27, "Au 5d": 0.034}}, "structure": {"cell": {"a": 5.027, "c": 24.657}, "sites": [["Ca", "6c", 0, 0, 0.1217], ["Ca", "6c", 0, 0, 0.3724], ["Rh", "3a", 0, 0, 0], ["Au", "3b", 0, 0, 0.5], ["Au", "6c", 0, 0, 0.2514]], "relaxed_in": "r²SCAN", "starting_structure": "a calculated one from the Alexandria database"}, "ground_state": {"method": "r²SCAN", "program": "our DFT code", "energy_above_hull_meV_per_atom": 47, "magnetic_order": "none"}, "notes_on_the_results": {"notes": ["Within 1.5 eV of the Fermi level the density of states, per eV and atom and averaged over about 0.1 eV, is highest (2.83) at the lower end of that range. Within 1.5 eV of the Fermi level it is lowest (0.19) at −0.60 eV."]}, "run_times": {"this_property": ["Our DFT code, r²SCAN single point with density of states, 2 runs (8 atoms, 8×8×8 k-mesh, 15×15×15 k-mesh for the density of states): 13 to 20 s each on 16 vCPUs (AMD EPYC).", "Of these, the runs added for the analysis of the shells (methods run: r²SCAN) used 5.3 vCPU-minutes.", "Of these, the runs added for the analysis of the Fermi level (methods run: r²SCAN) used 3.5 vCPU-minutes.", "A calculation may also rest on runs that weren't added for it."]}}